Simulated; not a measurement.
{"formula": "Y4Fe3B6", "space_group": "C2/m", "property": "altermagnetism and spin splitting", "method": {"name": "r²SCAN", "program": "dft", "known_error": "Its classing of a given order agreed with a second analysis for all 137 antiferromagnets in our tests, so it is as sure as the calculated order and structure."}, "notes": ["The remaining notes are on the crystal's structure and ground state.", "r²SCAN puts the magnetic metals Cr, Fe and Co too low in energy beside many of their compounds, so one that has been made can seem unstable, most of all where that element is among its competing phases.", "r²SCAN can give a metal moments that are too large, or that the real one lacks, and can choose the wrong order."], "caution": "The crystal's structure or ground state is in some doubt; see the notes after the results.", "values": {"is_altermagnet": false, "largest_spin_moment_within_a_sphere_μB": 3.02}, "structure": {"cell": {"a": 9.312, "b": 5.346, "c": 7.526, "beta": 105.2}, "sites": [["Y", "4i", 0.2244, 0, 0.769], ["Y", "4i", 0.4444, 0, 0.2318], ["Fe", "2a", 0, 0, 0], ["Fe", "4i", 0.1279, 0, 0.3315], ["B", "4h", 0, 0.1679, 0.5], ["B", "8j", 0.1669, 0.334, 0.5013]], "relaxed_in": "r²SCAN", "starting_structure": "a calculated one from the Materials Project"}, "ground_state": {"method": "r²SCAN", "program": "dft", "energy_above_hull_meV_per_atom": 75, "magnetic_order": "antiferromagnetic"}, "notes_on_the_results": {"notes": ["In the calculated order, spins are parallel out to 2.47 Å, and opposed in all of the Fe2–Fe2 pairs at 3.91 Å and in none at 3.97 Å. An element's sites are numbered as they come in the structure. The real crystal's pattern can be another.", "It isn't an altermagnet, since a translation takes one spin's atoms to the other's, which makes the two spins' bands the same at every k-point. None of the orders that were searched is one.", "The remaining notes are on the crystal's structure and ground state.", "The crystal's relaxation began in space group R-3m with 13 atoms in the primitive cell, and didn't keep that symmetry.", "Against the structure on which the magnetic orders were first compared, the lowest one's relaxation strains the crystal by up to 8.2% and shifts atoms by up to 0.31 Å."]}}